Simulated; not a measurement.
{"formula": "HoPt2Si", "space_group": "Pnma", "property": "plasma frequency and Fermi velocity", "method": {"name": "r²SCAN", "program": "Our DFT code and BoltzTraP2 26.3.1", "known_error": "In our tests on 28 metals, its plasma frequencies missed the measured ones by 13% in the median and were mostly too high, most of all in the magnets Fe and FeSn, at 1.7 and 2.6 times the measured."}, "notes": ["BoltzTraP2 interpolated the bands from 325 irreducible k-points. The sums over the Fermi surface are at 300 K, without spin–orbit coupling. The plasma frequency is Drude's, unscreened. All electrons are taken to have one mean free path λ, which isn't calculated. Correlations that make electrons heavier are left out.", "The remaining notes are on the crystal's structure and ground state.", "Ho is calculated as trivalent, with its 4f electrons held in the core, so their moment and levels are left out. Its PAW file is pslibrary's, regenerated with an added f projector that was set by agreement with VASP.", "The ground state's values with spin–orbit coupling are our DFT code's without it, plus the changes that VASP finds in r²SCAN, since our DFT code can't add it with our PAW files that hold 4f electrons in the core."], "values": {"plasma_frequency_eV": 2.93, "rms_fermi_velocity_1e5_m_per_s": 3.94, "resistivity_times_mean_free_path_1e-16_ohm_m2": 24.1, "lowest_plasma_frequency_eV": 2.37, "highest_plasma_frequency_eV": 3.23, "resistivity_times_mean_free_path_along_best_axis_1e-16_ohm_m2": 20.6, "resistivity_times_mean_free_path_along_worst_axis_1e-16_ohm_m2": 36.2}, "structure": {"cell": {"a": 7.257, "b": 6.917, "c": 5.489}, "sites": [["Ho", "4c", 0.0262, 0.25, 0.1376], ["Pt", "8d", 0.1815, 0.0507, 0.5908], ["Si", "4c", 0.3792, 0.25, 0.8632]], "relaxed_in": "r²SCAN", "starting_structure": "a calculated one from the Materials Project"}, "ground_state": {"method": "r²SCAN", "program": "our DFT code", "energy_above_hull_meV_per_atom": 0, "magnetic_order_without_4f_moments": "none"}, "notes_on_the_results": {"notes": ["The plasma frequency is 3.23 eV along b, 3.11 along c and 2.37 along a, with a root mean square of 2.93. On their own k-mesh, these sums have 0.36 states per eV and atom at the Fermi level.", "The resistivity times λ is 20.6 × 10⁻¹⁶ Ω m² along b, 20.8 along c and 36.2 along a, with a harmonic mean of 24.1."]}, "run_times": {"this_property": ["Our DFT code, r²SCAN single point with band energies, 5 runs (16 atoms, 160 k-points): from 15 s (bands at 60 k-points) to 33 s (bands at 325 k-points) on 16 vCPUs (AMD EPYC), summing to 2.3 min.", "BoltzTraP2, band interpolation and Boltzmann transport, 3 runs (16 atoms, 5 bands): from 2 s (60 irreducible k-points) to 3 s (325 irreducible k-points) on 4 vCPUs (AMD EPYC), summing to 8 s.", "Together these used 37 vCPU-minutes."]}}